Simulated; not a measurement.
{"formula": "FrIn4Br5", "space_group": "C2/m", "property": "relaxed structure and formation energy", "method": {"name": "r²SCAN+rVV10", "program": "dft", "known_error": "On compounds with a large volume per atom in our tests, it missed measured formation enthalpies by 0.06 eV per atom and volumes by 1.7% on average."}, "notes": ["A learned potential took the relaxation's first steps, and DFT finished it. No distortion of lower symmetry was looked for, except any that an order of spins or orbitals brings, so the crystal may be unstable against one.", "The values with spin–orbit coupling rest on a further run, with no atom moved. All the others leave it out.", "The hull is built from a list of measured and predicted phases of these elements, in the same method. Most of those were relaxed by a learned potential and then loosely by DFT, which in a few left the potential's cell as it was.", "A label such as In1 counts that element's sites, in the structure's order.", "The formation energy is relative to bcc Fr (a calculated form, as the solid has never been made), fcc In and solid Br₂.", "Our list of phases has no other structure of this formula, so none was compared.", "Nearly all the compounds of Fr from which the hull is built are copies of like elements' compounds, so a missing competing phase is likelier than usual.", "Francium has no stable isotope, so this crystal is radioactive.", "The gap of a halide in r²SCAN+rVV10 is typically 25 to 35% too narrow, by our tests."], "values": {"formation_energy_eV_per_atom": -0.914, "energy_above_hull_meV_per_atom": 88, "band_gap_eV": 1.95, "gap_is_direct": false, "least_direct_gap_eV": 2.07, "density_g_per_cm3": 4.77, "volume_Å3_per_atom": 37.66, "magnetic_order": "none", "formation_energy_with_spin_orbit_eV_per_atom": -0.906, "band_gap_with_spin_orbit_eV": 1.92, "least_direct_gap_with_spin_orbit_eV": 2.04, "dimensions_of_bonding": 3, "is_polar": false, "nearest_neighbours_Å": {"In–Br": 3.11, "Fr–Br": 3.62}, "neighbours": {"Fr": "6 Br (2 at 3.62 and 4 at 3.63 Å) [FrBr₆ octahedron, angles 83 to 97°]", "In1": "6 Br at 3.20 to 3.39 Å [InBr₆ octahedron, angles 80 to 101°]", "In2": "6 Br at 3.11 to 3.44 Å [InBr₆ octahedron, uneven bonds, angles 84 to 97°]", "Br1": "6 In (2 at 3.28 and 4 at 3.31 Å)", "Br2": "5 In (1 at 3.11, 2 at 3.29 and 2 at 3.38 Å) and 1 Fr at 3.62 Å", "Br3": "4 In (2 at 3.20, 1 at 3.39 and 1 at 3.44 Å) and 2 Fr at 3.63 Å"}, "lowest_mixture_of_other_formulas": [{"formula": "Fr3In2Br9", "space_group": "R-3c", "share_of_atoms": 0.467, "formation_energy_eV_per_atom": -1.51, "structure_is_by_analogy": true}, {"formula": "InBr", "space_group": "Cmcm", "share_of_atoms": 0.4, "formation_energy_eV_per_atom": -0.741, "structure_is_from": "the Materials Project"}, {"formula": "In", "share_of_atoms": 0.133}], "energy_above_that_mixture_meV_per_atom": 88}, "structure": {"cell": {"a": 15.393, "b": 4.795, "c": 11.69, "beta": 119.18}, "sites": [["Fr", "2a", 0, 0, 0], ["In", "4i", 0.2015, 0, 0.7875], ["In", "4i", 0.4036, 0, 0.5987], ["Br", "2c", 0, 0, 0.5], ["Br", "4i", 0.2087, 0, 0.3302], ["Br", "4i", 0.3781, 0, 0.1076]], "relaxed_in": "r²SCAN+rVV10", "before_relaxation": {"source": "a guess, made by putting other elements into another crystal's structure, with its cell estimated from like compounds, by learned potentials and a fit to DFT's volumes", "space_group": "C2/m", "cell": {"a": 15.876, "b": 4.79, "c": 11.785, "beta": 119.46}, "sites": [["Fr", "2a", 0, 0, 0], ["In", "4i", 0.1956, 0, 0.7906], ["In", "4i", 0.397, 0, 0.5917], ["Br", "2c", 0, 0, 0.5], ["Br", "4i", 0.2082, 0, 0.3236], ["Br", "4i", 0.3834, 0, 0.1048]]}}, "notes_on_the_results": {"notes": ["Through its 6 Br, In1 shares edges with 9 In, and corners with 4 In (In–Br–In 166 to 180°). Through its 6 Br, In2 shares edges with 10 In, and corners with 5 In (In–Br–In 166 to 180°). That count leaves out Fr.", "The relaxed crystal is itself among the listed phases, one built by analogy with a form of CsIn₄Br₅.", "No moments survive from a start with parallel spins.", "The band gap is indirect, from the zone-boundary point k = (0.5, 0.5, −0.5) to the zone-boundary point k = (0, 0, 0.5). The least direct gap lies at the zone-boundary point k = (0, 0, 0.5). Here k is in the reciprocal axes of the conventional cell."]}, "run_times": {"relaxation_and_ground_state": ["The learned potential PET-MAD, first guess at the structure, which DFT may not use (10 atoms): 10 s on 4 vCPUs (AMD EPYC).", "r²SCAN+rVV10 single point, 2 runs (10 atoms): 41 s (24 k-points) and 1.8 min (30 k-points, spin-polarised) on 4 vCPUs (Intel Xeon).", "r²SCAN+rVV10 relaxation, 2 runs (10 atoms): 15 s (108 k-points, 2 steps) and 2.9 min (30 k-points, 15 steps) on 16 vCPUs.", "r²SCAN+rVV10 single point with band energies, 2 runs (10 atoms, 30 k-points): 15 s (bands at 40 k-points) and 22 s (bands at 64 k-points) on 16 vCPUs (Intel Xeon).", "r²SCAN+rVV10 single point with band energies (10 atoms, 30 k-points, bands at 10 k-points): 44 s on 4 vCPUs (Intel Xeon).", "r²SCAN+rVV10+SOC single point with band energies (10 atoms, 24 k-points, bands at 10 k-points): 55 s on 16 vCPUs (Intel Xeon).", "Together these used 87 vCPU-minutes."]}}